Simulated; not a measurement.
{"formula": "Cs2CaHgSb2", "space_group": "Ibam", "property": "relaxed structure and formation energy", "method": {"name": "r²SCAN+rVV10", "program": "dft"}, "notes": ["A learned potential took the relaxation's first steps, and DFT finished it. No distortion of lower symmetry was looked for, except any that an order of spins or orbitals brings, so the crystal may be unstable against one.", "The values with spin–orbit coupling rest on a further run, with no atom moved. All the others leave it out.", "The hull is built from a list of measured and predicted phases of these elements, in the same method. Most of those were relaxed by a learned potential and then loosely by DFT, which in a few left the potential's cell as it was.", "Our list of phases has no other structure of this formula, so none was compared.", "Without spin–orbit coupling, a narrow gap in r²SCAN+rVV10 of a compound of Sb, Te, Hg or Tl can be too wide as well as too narrow.", "With spin–orbit coupling a gap in r²SCAN+rVV10 is usually too narrow, so it needn't be nearer the real one than the gap without."], "caution": "Some of these results are doubtful; see the notes after them.", "structure": {"cell": {"a": 7.201, "b": 17.469, "c": 7.432}, "sites": [["Cs", "8j", 0.2366, 0.3236, 0], ["Ca", "4a", 0, 0, 0.25], ["Hg", "4b", 0.5, 0, 0.25], ["Sb", "8j", 0.2365, 0.5939, 0]], "relaxed_in": "r²SCAN+rVV10", "before_relaxation": {"source": "a calculated one from the Alexandria database", "space_group": "Ibam", "cell": {"a": 7.293, "b": 17.873, "c": 7.557}, "sites": [["Cs", "8j", 0.2341, 0.3257, 0], ["Ca", "4a", 0, 0, 0.25], ["Hg", "4b", 0.5, 0, 0.25], ["Sb", "8j", 0.239, 0.5934, 0]]}}, "values": {"formation_energy_eV_per_atom": -0.722, "energy_above_hull_meV_per_atom": 35, "cohesive_energy_eV_per_atom": 2.41, "band_gap_eV": 0.69, "gap_is_direct": false, "least_direct_gap_eV": 0.78, "density_g_per_cm3": 5.33, "volume_Å3_per_atom": 38.95, "magnetic_order": "none", "formation_energy_with_spin_orbit_eV_per_atom": -0.73, "band_gap_with_spin_orbit_eV": 0.55, "least_direct_gap_with_spin_orbit_eV": 0.64, "dimensions_of_bonding": 3, "is_polar": false, "nearest_neighbours_Å": {"Hg–Sb": 3.01, "Ca–Sb": 3.12, "Cs–Sb": 3.7}, "neighbours": {"Cs": "5 Sb at 3.70 to 4.06 Å, 2 Hg at 3.98 Å, 2 Ca at 4.07 Å and 4 Cs (2 at 4.42 and 2 at 4.52 Å) [1 more Sb at 4.72 Å]", "Ca": "4 Sb at 3.12 Å, 2 Hg at 3.60 Å, 2 Ca at 3.72 Å and 4 Cs at 4.07 Å", "Hg": "4 Sb at 3.01 Å, 2 Ca at 3.60 Å, 2 Hg at 3.72 Å and 4 Cs at 3.98 Å", "Sb": "2 Hg at 3.01 Å, 2 Ca at 3.12 Å and 5 Cs at 3.70 to 4.06 Å [1 more Cs at 4.72 Å]"}, "lowest_mixture_of_other_formulas": [{"formula": "CsCaSb", "space_group": "P4/nmm", "share_of_atoms": 0.5, "formation_energy_eV_per_atom": -1.031, "structure_is_by_analogy": true}, {"formula": "CsHgSb", "space_group": "P6_3/mmc", "share_of_atoms": 0.5, "formation_energy_eV_per_atom": -0.482, "structure_is_by_analogy": true}], "energy_above_that_mixture_meV_per_atom": 35}, "notes_on_the_results": {"notes": ["With a gap as narrow as this crystal's, r²SCAN+rVV10 can put the wrong valley lowest, as it does in Ge.", "The formation energy is relative to bcc Cs, fcc Ca, solid Hg and rhombohedral Sb.", "No moments survive from a start with parallel spins.", "The band gap is indirect, from a point near k = (0.49, 0, 0) to Γ. The least direct gap lies at Γ. Here k is in the reciprocal axes of the conventional cell."], "on_the_method": {"known_error": "On compounds with a large volume per atom in our tests, it missed measured formation enthalpies by 0.06 eV per atom and volumes by 1.7% on average. Its competing phases and elements may have used any of our builds. Put on one zero, their energies agreed within 0.13 meV per atom in nine of ten, but about one magnetic run in fifty ended in another state."}}, "run_times": {"relaxation_and_ground_state": ["The learned potential PET-MAD, first guess at the structure, which DFT may not use (12 atoms): 13 s on 4 vCPUs (AMD EPYC).", "r²SCAN+rVV10 single point, 2 runs (12 atoms): 19 s (32 k-points) and 30 s (24 k-points, spin-polarised) on 4 vCPUs (Intel Xeon).", "r²SCAN+rVV10 single point (12 atoms, 128 k-points): 6 s on 16 vCPUs (AMD EPYC).", "r²SCAN+rVV10 relaxation, 2 runs (12 atoms): 10 s (75 k-points, 2 steps) and 20 s (48 k-points, 6 steps) on 16 vCPUs (Intel Xeon).", "r²SCAN+rVV10 single point with band energies, 2 runs (12 atoms, 72 k-points): 16 s (bands at 29 k-points) and 21 s (bands at 79 k-points) on 16 vCPUs (Intel Xeon).", "r²SCAN+rVV10 single point with band energies (12 atoms, 72 k-points, bands at 7 k-points): 16 s on 4 vCPUs (Intel Xeon).", "r²SCAN+rVV10+SOC single point with band energies, 2 runs (12 atoms, 32 k-points): 23 s (bands at 11 k-points) and 28 s (with a search for the band edges over many further k-points) on 16 vCPUs (Intel Xeon).", "Together these used 38 vCPU-minutes."]}}